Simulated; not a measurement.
{"formula": "Nb2OTe4Cl10", "space_group": "P-1", "property": "effective masses", "method": {"name": "r²SCAN+rVV10 without spin–orbit coupling or phonons, as the bare bands' conductivity masses, averaged over each edge's carriers at 300 K", "program": "The DFT code and BoltzTraP2 26.3.1", "known_error": "We have no test on crystals of molecules, whose masses depend strongly on the functional, and whose real carriers often hop as small polarons."}, "notes": ["A carrier's mass is the harmonic mean over directions.", "The distance to the next band is the least at one k-point, among the states within 0.1 eV of the edge.", "Spin–orbit coupling on its heavy atoms can change the masses markedly.", "Coordinates of k are in the reciprocal axes of the conventional cell."], "caution": "The crystal's structure or ground state is in some doubt; see the notes after the results.", "structure": {"cell": {"a": 6.454, "b": 8.559, "c": 8.922, "alpha": 80.17, "beta": 85.29, "gamma": 73.29}, "sites": [["Nb", "2i", 0.0103, 0.1455, 0.1336], ["O", "1a", 0, 0, 0], ["Te", "2i", 0.3176, 0.5954, 0.3298], ["Te", "2i", 0.4195, 0.3012, 0.5139], ["Cl", "2i", 0.0257, 0.3324, 0.311], ["Cl", "2i", 0.1225, 0.0193, 0.6601], ["Cl", "2i", 0.1587, 0.3046, 0.9398], ["Cl", "2i", 0.3438, 0.6971, 0.9207], ["Cl", "2i", 0.3704, 0.9814, 0.2033]], "relaxed_in": "r²SCAN+rVV10", "starting_structure": "a calculated one from the Materials Project"}, "values": {"electron_mass_mₑ": 1.6, "electron_masses_by_direction_mₑ": {"at 14° from the normal to the bc plane": 0.96, "at 25° from b": 1.9, "at 16° from c": 3.4}, "electron_density_of_states_mass_mₑ": 1.6, "effective_density_of_conduction_states_at_300_K_per_cm3": 5.2e+19, "conduction_bottom_at": "Γ", "distance_to_the_next_conduction_band_eV": 0.61, "hole_mass_mₑ": 2.8, "hole_masses_by_direction_mₑ": {"at 5° from c": 1.4, "at 18° from [1−10]": 4.0, "at 13° from [110]": 12}, "hole_density_of_states_mass_mₑ": 4.3, "effective_density_of_valence_states_at_300_K_per_cm3": 2.2e+20, "valence_top_at": "zone-boundary point k = (0.5, 0.5, 0.5)", "distance_to_the_next_valence_band_eV": 0.14}, "ground_state": {"method": "r²SCAN+rVV10", "program": "dft", "energy_above_hull_meV_per_atom": 0, "magnetic_order": "none"}, "notes_on_the_results": {"notes": ["The remaining notes are on the crystal's structure and ground state.", "In our tests on crystals of molecules, so narrow a gap in r²SCAN+rVV10 was typically 25 to 40% narrower than HSE06's."]}, "run_times": {"this_property": ["r²SCAN+rVV10 single point with band energies, 5 runs (17 atoms, 24 k-points): from 11 s (bands at 62 k-points) to 38 s (bands at 320 k-points) on 16 vCPUs, summing to 1.8 min.", "BoltzTraP2, band interpolation and Boltzmann transport (17 atoms, 3 bands, 590 irreducible k-points): 6 s on 4 vCPUs (AMD EPYC).", "Together these used 28 vCPU-minutes."]}}